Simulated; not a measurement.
{"formula": "Bi4Cu4S9", "space_group": "Pnma", "property": "point defect", "of": {"defect": "S vacancy", "site": ["S", "4c", 0.1899, 0.25, 0.2473]}, "method": {"name": "DD-RSH-CAM supercell at one k-point, with the atoms held where r²SCAN left them after a search in PBEsol, and corrected for its size", "program": "VASP 6.6.1, with our DFT code for the band gap and the permittivities, our DFT code for the step to the valence-band top, and pydefect 0.10.1 for the correction", "known_error": "Seven anion vacancies' levels were 0.2 eV from measured ones on average. Any check of this hybrid's levels against measurement, here or in the notes, used r²SCAN's step from the supercell's highest filled level to the valence-band top. None was repeated with the hybrid's own step, which is used here. That step is calculated in our DFT code, and is taken to be the same in VASP."}, "notes": ["The remaining notes are on the crystal's structure and ground state.", "The ground state's band edges weren't searched for again with spin–orbit coupling, so its gap with that may be too wide. The ground state's two gaps alone don't show whether spin–orbit coupling has inverted the bands.", "r²SCAN puts Cu's and Ag's filled d levels too high, so such a compound's gap is typically 0.6 to 1.1 eV too narrow, and can close.", "With spin–orbit coupling a gap in r²SCAN is usually too narrow, unless the bands are inverted, so it needn't be nearer the real one than the gap without."], "caution": "Some of these results are doubtful; see the notes after them.", "values": {"host_band_gap_eV": 1.73, "stable_charges": [0, -2], "further_charges_may_be_stable": true, "transition_levels": [{"charges": "0/-2", "above_valence_band_eV": 1.36, "below_conduction_band_eV": 0.38}]}, "structure": {"cell": {"a": 31.896, "b": 3.924, "c": 11.616}, "sites": [["Bi", "4c", 0.0275, 0.25, 0.1302], ["Bi", "4c", 0.2205, 0.25, 0.8524], ["Bi", "4c", 0.3918, 0.25, 0.2644], ["Bi", "4c", 0.4097, 0.25, 0.896], ["Cu", "4c", 0.0153, 0.25, 0.5816], ["Cu", "4c", 0.1362, 0.25, 0.1122], ["Cu", "4c", 0.1947, 0.25, 0.5657], ["Cu", "4c", 0.3053, 0.25, 0.6575], ["S", "4c", 0.0203, 0.25, 0.3691], ["S", "4c", 0.0303, 0.25, 0.8842], ["S", "4c", 0.0857, 0.25, 0.6089], ["S", "4c", 0.1435, 0.25, 0.9195], ["S", "4c", 0.154, 0.25, 0.4027], ["S", "4c", 0.1899, 0.25, 0.2473], ["S", "4c", 0.2628, 0.25, 0.5068], ["S", "4c", 0.3165, 0.25, 0.1733], ["S", "4c", 0.4023, 0.25, 0.6683]], "relaxed_in": "r²SCAN", "starting_structure": "a measured one from the Crystallography Open Database"}, "ground_state": {"method": "r²SCAN", "program": "our DFT code", "energy_above_hull_meV_per_atom": 17, "magnetic_order": "none"}, "notes_on_the_results": {"notes": ["Charges from +2 to −2 were calculated, in a supercell of 204 atoms whose images lie 11.6 Å apart. There, at one mean-value k-point, away from Γ, VASP relaxed 14 defect structures with PBEsol, and then, with r²SCAN, the best at each charge that the defect held. A relaxation stops, often at its first step in the second functional, once it is predicted to gain under 4 meV more in the first or 8 meV in the second, and that gain is counted. One that runs out of steps may have up to 50 meV left. The size correction (after Kumagai and Oba) uses a static permittivity of 22 to 103 by axis. Of three sites it is on the one that is lowest at a charge of 0, by 0.30 and 0.72 eV in PBEsol. Its other charges were started only there, and on another site its levels may differ. Of the nine sites that S has, only three were calculated.", "VASP then ran DD-RSH-CAM on three of the defect's structures and on the perfect cell, with the atoms held. Those are the states that were stable in r²SCAN or might become so, and the hybrid hasn't tested any other charge. The valence-band top is the perfect cell's highest level, moved by DD-RSH-CAM's own step from its k-point to the true top, and the gap of 1.7 eV is DD-RSH-CAM's by our DFT code. These values leave out spin–orbit coupling, which narrows the ground state's gap by 0.48 eV. The step from the perfect cell's highest filled level to the valence-band top is 0.07 eV, by two DD-RSH-CAM runs in our DFT code on r²SCAN's structures: the perfect supercell at its one k-point, and the crystal's own cell on a k-mesh. Having only one k-point shifts that level, usually downwards through the exact exchange, and counting the step from it cancels that error. DD-RSH-CAM's share of exact exchange falls from 100% at short range to 8% at long range, which is the inverse of the crystal's electronic permittivity, and is half way between at 0.4 Å. In our tests DD-RSH-CAM gives Cu₂O its measured gap, but makes those of CuCl, CuBr and CuI 0.5 to 0.8 eV too wide.", "As the Fermi level rises through the gap, the defect's charge seems to go from 0 to −2. (0/−2) lies 1.36 eV above the valence-band top and 0.38 eV below the conduction-band bottom. It takes more than one electron at once, but there the charge −1 lies 0.06 eV higher, so near that a negative U isn't shown. No positive state was found to be stable in the gap.", "Counting from the valence-band top, the study from r²SCAN's energies, in HSE06's gap of 1.5 eV, has (0/−2) at 1.08 eV. That puts (0/−2) 0.46 eV below HSE06's conduction-band bottom.", "At a charge of 0, one S atom nearby moves 1.6 Å, to lie between two empty sites, and then has 3 Cu at 2.25 to 2.36 Å and 1 Bi at 2.72 Å. At a charge of −2, one S atom nearby moves 1.9 Å, into the empty site (so that the vacancy is then on that atom's site), and then has 3 Cu at 2.21 to 2.34 Å.", "At a charge of −2, DD-RSH-CAM leaves a force of 1.5 eV/Å, net of any in the perfect cell, on an atom, so that state might gain up to some tenths of an eV by relaxing.", "At a charge of −2 the vacancy has moved from the site that is named to a neighbouring one, which may be of another kind. Only the nearest neighbours are listed, so longer bonds may be left out.", "The study in r²SCAN has these doubts, which the hybrid hasn't tested. A separate search, for the crystal's doping limits, found this defect lower, with a formation energy at the valence-band top of 5.67 eV at a charge of −4, though perhaps on another site. So a stable charge or a level may be missing or wrong here.", "The remaining notes are on the crystal's structure and ground state.", "Learned potentials relaxed some other structures of this formula and put them higher, and DFT didn't calculate them, so one may still be lower."]}, "run_times": {"this_property": ["Our DFT code, r²SCAN DFPT permittivity and Born charges with their ground state (68 atoms, 20 k-points, 88-point k-mesh for the density and further k-points of its own for the field's response): 23 min on 32 vCPUs (Intel Xeon).", "Our DFT code, RPA@r²SCAN dielectric matrix at one q-point with its ground state (68 atoms, 2 k-points, 6,065 empty bands, 100 eV screening cutoff): 78 min on 16 vCPUs (Intel Xeon).", "Our DFT code, DD-RSH-CAM single point (68 atoms, 6 k-points): 22 min on 32 vCPUs (Intel Xeon).", "Our DFT code, DD-RSH-CAM's screened stand-in single point with band energies (68 atoms, 6 k-points, bands at 3 k-points): 29 min on 32 vCPUs (Intel Xeon).", "Our DFT code, r²SCAN single point (68 atoms, 10 k-points): 23 s on 16 vCPUs (AMD EPYC).", "Our DFT code, HSE06 single point with band energies (68 atoms, 6 k-points, bands at 3 k-points): 16 min on 32 vCPUs (Intel Xeon).", "Our DFT code, r²SCAN single point with band energies (68 atoms, 16 k-points, bands at 4 k-points): 26 s on 16 vCPUs (AMD EPYC).", "Our DFT code, r²SCAN DFPT Γ-point phonons, permittivity and Born charges with their ground state (68 atoms, 20 k-points, 88-point k-mesh for the density and further k-points of its own for the field's response): 23 min on 32 vCPUs (AMD EPYC).", "pydefect, finite-size charge corrections, 14 runs: 3 to 8 s each on 4 vCPUs, summing to 61 s.", "Our DFT code, DD-RSH-CAM single point of the perfect supercell for the step to the valence-band top (204 atoms, 1 k-point): 9.7 min on 16 vCPUs (Intel Xeon).", "Our DFT code, DD-RSH-CAM single point with band edges for the step to the valence-band top (68 atoms, 21 k-points): 11 min on 16 vCPUs (Intel Xeon).", "Its runs, timed or not, include those on the perfect crystal, and the semilocal search for the defect's structures."]}}